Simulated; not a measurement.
{"formula": "Mg2TeSe", "space_group": "P3m1", "property": "Seebeck coefficient against doping and temperature", "of": {"carriers": "electrons"}, "method": {"name": "Boltzmann equation at a constant relaxation time, on HSE06's bands with spin–orbit coupling, as our own script fitted them to its levels and r²SCAN's", "program": "The DFT code and BoltzTraP2 26.3.1", "known_error": "In our only tests with gaps over 1 eV in r²SCAN, on three oxides and TiCoSb, whose gaps reach 2.2 eV, it fell short of all 14 measured coefficients, typically by a third."}, "notes": ["BoltzTraP2 interpolated the bands from 128 k-points that symmetry leaves distinct, and misses further points near the edges by about 1 meV.", "Each mass is that of one parabolic band with as many electrons and the same conductivity or Seebeck coefficient.", "The values without an axis are for grains of all orientations side by side.", "While one sign of carrier conducts, the coefficient depends on how the relaxation time changes with energy, and not on its length. The second set of values has scattering in proportion to the density of states, which in doped crystals missed measurements by more, nearly always falling short, and sometimes had the wrong sign.", "The highest power factor is sought among the dopings of 10¹⁷ to 10²¹ per cm³ that give the coefficient the carriers' own sign, and leave the Fermi level within 0.5 eV of the gap.", "Doping only moves the Fermi level in the static crystal's bands, which is crude at 10²¹ per cm³. Phonon drag and polarons are left out, and whether the crystal can be so doped or so heated isn't calculated.", "The remaining notes are on the crystal's structure and ground state.", "The gap in r²SCAN+rVV10 is typically 20 to 30% too narrow, by our tests.", "With spin–orbit coupling a gap in r²SCAN+rVV10 is usually too narrow, so it needn't be nearer the real one than the gap without."], "caution": "Some of these results are doubtful; see the notes after them.", "structure": {"cell": {"a": 4.38, "c": 7.116}, "sites": [["Mg", "1a", 0, 0, 0], ["Mg", "1b", "1/3", "2/3", 0.4598], ["Te", "1a", 0, 0, 0.6073], ["Se", "1b", "1/3", "2/3", 0.0989]], "relaxed_in": "r²SCAN+rVV10", "starting_structure": "a calculated one from the Alexandria database"}, "values": {"net_doping_per_cm3": [1e+18, 1e+19, 1e+20, 1e+21], "seebeck_coefficient_microvolt_per_K": {"300 K": [-298, -124, -32, null], "600 K": [-388, -200, -64, null], "900 K": [-443, -250, -93, null]}, "seebeck_coefficient_with_scattering_by_density_of_states_microvolt_per_K": {"300 K": [-249, -88, -15, null], "600 K": [-337, -153, -32, null], "900 K": [-388, -198, -51, null]}, "seebeck_coefficient_by_axis_microvolt_per_K": {"a": {"300 K": [-299, -124, -33, null], "600 K": [-389, -200, -65, null], "900 K": [-444, -251, -94, null]}, "c": {"300 K": [-298, -124, -32, null], "600 K": [-387, -198, -63, null], "900 K": [-441, -248, -91, null]}}, "conductivity_over_relaxation_time_1e18_per_ohm_m_s": {"300 K": [0.13, 1.2, 10, null], "600 K": [0.12, 1.2, 10, null], "900 K": [0.11, 1.1, 10, null]}, "conductivity_over_relaxation_time_by_axis_1e18_per_ohm_m_s": {"a": {"300 K": [0.12, 1.2, 10, null], "600 K": [0.12, 1.1, 10, null], "900 K": [0.11, 1.1, 9.8, null]}, "c": {"300 K": [0.14, 1.3, 11, null], "600 K": [0.13, 1.3, 11, null], "900 K": [0.12, 1.2, 10, null]}}, "fermi_level_above_the_conduction_band_bottom_eV": {"300 K": [-0.02, 0.07, 0.32, null], "600 K": [-0.1, 0.04, 0.32, null], "900 K": [-0.2, -0.01, 0.3, null]}, "conductivity_mass_in_electron_masses": {"300 K": [0.22, 0.23, 0.27, null], "600 K": [0.23, 0.24, 0.28, null], "900 K": [0.25, 0.25, 0.28, null]}, "seebeck_mass_in_electron_masses": {"300 K": [0.22, 0.22, 0.23, null], "600 K": [0.22, 0.22, 0.24, null], "900 K": [0.22, 0.23, 0.24, null]}, "highest_power_factor_over_relaxation_time_1e10_W_per_m_K2_s": {"300 K": 1.9, "600 K": 5.2, "900 K": 9.3}, "doping_at_that_power_factor_per_cm3": {"300 K": 9e+18, "600 K": 3e+19, "900 K": 5e+19}, "seebeck_coefficient_at_that_power_factor_microvolt_per_K": {"300 K": -132, "600 K": -135, "900 K": -137}, "gap_of_these_bands_eV": 2.38}, "ground_state": {"method": "r²SCAN+rVV10", "program": "dft", "energy_above_hull_meV_per_atom": 35, "magnetic_order": "none"}, "notes_on_the_results": {"notes": ["The bands are r²SCAN's, corrected by a fit to HSE06's own levels at 52 k-points. Near the edges the fit misses a point that is left out of it by about 1 meV, on average.", "The bands have a gap of 2.38 eV, against a gap of 2.19 eV in r²SCAN with spin–orbit coupling.", "Within 0.3 eV of their bottom, the conduction bands have minima at Γ (one valley).", "A null Seebeck coefficient at one doping is where the Fermi level would lie over 0.5 eV beyond the gap, which wasn't calculated.", "The remaining notes are on the crystal's structure and ground state.", "Another structure of this formula, one from Alexandria in space group I-42d, lies 12 meV per atom below the crystal."]}, "run_times": {"this_property": ["r²SCAN single point, 2 runs (4 atoms): 6 s (108 k-points) and 11 s (450 k-points) on 4 vCPUs (AMD EPYC).", "r²SCAN single point with band energies, 2 runs (4 atoms, 108 k-points): 6 s (bands at 7 k-points) and 11 s (bands at 68 k-points) on 4 vCPUs (AMD EPYC).", "r²SCAN+SOC single point with band energies, 4 runs (4 atoms, 108 k-points): from 13 s (bands at 12 k-points) to 21 s (bands at 55 k-points) on 4 vCPUs (AMD EPYC), summing to 75 s.", "Gaussian-process model of a hybrid's correction to the bands, 3 runs: 1 to 2 s each on 4 vCPUs (AMD EPYC), summing to 4 s.", "HSE06+SOC single point with band energies, 2 runs (4 atoms, 75 k-points, light settings): 80 s (bands at 22 k-points) and 2.4 min (bands at 18 k-points) on 16 vCPUs (Intel Xeon).", "BoltzTraP2, band interpolation and Boltzmann transport (4 atoms, 8 bands, 128 irreducible k-points): 6 s on 4 vCPUs (AMD EPYC).", "BoltzTraP2, band interpolation and search for valleys (4 atoms, 8 bands, 128 irreducible k-points): 3 s on 4 vCPUs (AMD EPYC).", "Together these used 68 vCPU-minutes."]}}